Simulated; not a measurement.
{"formula": "Fe3Ni2", "space_group": "Immm", "property": "electric field gradients and quadrupole couplings", "method": {"name": "r²SCAN", "program": "our DFT code", "known_error": "In our tests on 74 crystals, none a known magnet or with a U, 83 quadrupole couplings lay typically 10% from the measured ones, but small ones can be far off, and in four salts with nearly degenerate d orbitals Fe's Mössbauer splittings were mostly 1.6 to 3 times too large."}, "notes": ["The gradients are for atoms at rest. Vzz is the tensor's principal value of largest size. A coupling is the size of eQVzz/h, for the isotope's tabulated quadrupole moment Q (Stone, IAEA, INDC(NDS)-0833, 2021). A site's number counts its element's sites in the structure's order.", "The gradient at Ni is less sure than the known error says. In our repeats of gradients over 0.3 × 10²¹ V/m² that passed our other checks, our DFT code's and VASP's sizes differed by over a quarter at 17 of 48 sites of Ni and 12 of 44 of Ir, against 4% of all others.", "The gradients are those of the magnetic state, whose order, uneven filling of the orbitals or slight distortion can give a site a gradient or an asymmetry that the structure's symmetry forbids. Where it makes a site's atoms differ, the largest is given. An NQR line leaves out the hyperfine field of that order, which would split it.", "The remaining notes are on the crystal's structure and ground state.", "r²SCAN puts the magnetic metals Cr, Fe and Co too low in energy beside many of their compounds, so one that has been made can seem unstable, most of all where that element is among its competing phases.", "r²SCAN can give a metal moments that are too large, or that the real one lacks, and can choose the wrong order."], "caution": "Some of these results are doubtful; see the notes after them.", "values": {"sites": {"Fe1": {"Vzz_1e21_V_per_m2": -2.88, "asymmetry": 0.77}, "Fe2": {"Vzz_1e21_V_per_m2": 0.43, "asymmetry": 0.49}, "Ni": {"Vzz_1e21_V_per_m2": -2.96, "asymmetry": 0.58, "Vzz_axis": "along b", "isotope": "61Ni", "quadrupole_coupling_size_MHz": 11.6, "highest_NQR_line_MHz": 6.1}}}, "structure": {"cell": {"a": 2.568, "b": 3.358, "c": 13.245}, "sites": [["Fe", "2a", 0, 0, 0], ["Fe", "4i", 0, 0, 0.1987], ["Ni", "4i", 0, 0, 0.4018]], "relaxed_in": "r²SCAN", "starting_structure": "a calculated one from the Alexandria database"}, "ground_state": {"method": "r²SCAN", "program": "our DFT code", "energy_above_hull_meV_per_atom": 37, "magnetic_order": "ferromagnetic"}, "notes_on_the_results": {"notes": ["By Löwdin's projections, Ni's d orbitals hold 8.80 electrons, and dxy + dx²−y² − (dxz + dyz)/2 − dz² is −0.08, with z along the axis of Vzz. These counts move charge from anions to cations, so they compare only between sites with like neighbours, and to about 0.03 electron. A positive imbalance makes Vzz more positive, but uneven p orbitals, which aren't counted, often outweigh it.", "At Fe1 and Fe2, a coarser mesh of k-points may change the gradient by up to a quarter, or by 0.04 × 10²¹ V/m² where it is small.", "The remaining notes are on the crystal's structure and ground state.", "Another structure of this formula, one from the Materials Project in space group P4/mmm, lies 18 meV per atom below the crystal."]}, "run_times": {"this_property": ["Our DFT code, r²SCAN single point with electric field gradients, 2 runs (5 atoms, spin-polarised): 50 s (3,125 k-points) and 77 s (7,500 k-points) on 16 vCPUs (AMD EPYC).", "Our DFT code, r²SCAN single point (5 atoms, 1,620 k-points, spin-polarised): 74 s on 4 vCPUs (AMD EPYC).", "Together these used 39 vCPU-minutes."]}}